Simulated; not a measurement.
{"formula": "MgMnO2", "space_group": "R-3m", "property": "magnetic ordering temperature, exchange couplings and magnons", "method": {"name": "r²SCAN linear response, with a classical Monte Carlo", "program": "The DFT code and UppASD 6.0.2"}, "notes": ["These values belong to the calculated collinear order, which may well not be the real one, and another order would have others.", "The spins are turned slightly, with all the electrons free to relax, and the energy is mapped on E = −Σ J e·e over pairs of unit vectors, so a positive J favours parallel spins.", "The response leaves out the U with which the crystal was relaxed.", "The model leaves out anisotropy, which can hold a collinear order against a small gain.", "The Curie–Weiss temperature is much rougher than an ordering temperature, and can have the wrong sign where couplings compete.", "A coupling's neighbours are the number of such pairs that an atom of its first site has, on average.", "With the same couplings, quantum spins S would have mean-field and Curie–Weiss temperatures (S + 1)/S times as large as these classical ones.", "The remaining notes are on the crystal's structure and ground state.", "In our tests on oxides of divalent Mn or Ni, the gap in r²SCAN with a U was mostly too narrow, by up to 1.8 eV.", "r²SCAN+U can choose the wrong magnetic order, or give one to a crystal that really has none."], "caution": "Some of these results are doubtful; see the notes after them.", "structure": {"cell": {"a": 3.049, "c": 15.12}, "sites": [["Mg", "3a", 0, 0, 0], ["Mn", "3b", 0, 0, 0.5], ["O", "6c", 0, 0, 0.2553]], "relaxed_in": "r²SCAN+U (U = 1.7 eV on Mn)", "starting_structure": "a calculated one from the Alexandria database"}, "values": {"neel_temperature_K": null, "mean_field_temperature_K": null, "curie_weiss_temperature_K": -320, "model_keeps_the_order": false, "magnon_bandwidth_meV": null, "mean_spins_with_what_they_induce_μB": {"Mn": 4.96}, "chief_couplings": [{"pair": "Mn–Mn", "distance_Å": 3.05, "neighbours": 6, "spins": "67% opposed", "J_meV": {"from": -16.4, "to": -10.1}}, {"pair": "Mn–Mn", "distance_Å": 6.15, "neighbours": 6, "spins": "67% opposed", "J_meV": -0.5}, {"pair": "Mn–Mn", "distance_Å": 6.86, "neighbours": 12, "spins": "67% opposed", "J_meV": -0.17}]}, "ground_state": {"method": "r²SCAN+U", "program": "dft", "energy_above_hull_meV_per_atom": 18, "magnetic_order": "antiferromagnetic"}, "notes_on_the_results": {"notes": ["In this calculation it is an insulator.", "All of one atom's couplings add up to: Mn +39.3 meV. In such a sum each counts as positive where it favours this order. The model fades them out between 7 and 14 Å, and each sum is of the faded ones, though the chief couplings are given whole. Pairs that the crystal's symmetry relates have different couplings in this order, which no Heisenberg model on a rigid lattice would give. One cause may be that the order strains the cell, so that the pairs' lengths differ from those listed by up to 0.04 Å. The couplings are therefore averaged, and then add up to: Mn +27.9 meV. In the model, parallel spins lie 55 meV per spin above this order, with the structure held.", "Cooled in UppASD, the model ends in a spiral or canted state, 5.7 meV per spin below this order. That gain is 29.1% of the cooled state's energy. In that state the Mn–Mn pairs at 3.05 Å that are parallel in this order have a mean cosine of −0.45, and the Mn–Mn pairs at 3.05 Å that are opposed in this order have a mean cosine of −0.52. That is for the averaged couplings. With those that were calculated, a small turn lowers this order's energy.", "In a classical Monte Carlo (UppASD) the cooled state orders at 52 K, against 152 K in mean field. Since that state isn't the collinear order that was calculated, neither of its temperatures is given as a value. Couplings from small turns may not hold so far from the calculated order, so they suggest only that turning some spins would lower it. In two directions or three the order has next to no stiffness against a slow twist, since its couplings are weak there, or cancel. The Monte Carlo's figure then rests on what little holds the order together, and on the shape of the sample that was simulated, so it isn't given as a value. Whether and where the real crystal orders would also depend on quantum fluctuations and on the anisotropy, which is left out.", "The response is on a k-mesh of 126 points, with a smearing of 0.05 eV.", "For Cr, Mn, Fe and Ni, r²SCAN's couplings are usually too strong (judging by Alaei et al., arXiv:2504.15764). Classical spins order too low, which partly hides that in the temperature.", "The remaining notes are on the crystal's structure and ground state.", "A non-collinear magnetic order, of which none was calculated, is likely to be lower.", "In its magnetic order, a distortion shifts atoms by up to 0.03 Å, which is averaged out in the structure that is given."]}, "run_times": {"this_property": ["r²SCAN single point (16 atoms, 5×5×5 k-mesh, spin-polarised, light settings): 8 s on 16 vCPUs (AMD EPYC).", "r²SCAN single point with exchange couplings (16 atoms, 126 k-points, spin-polarised): 2.5 min on 16 vCPUs (Intel Xeon).", "UppASD, classical Heisenberg Monte Carlo temperature scan with the model's ground state (4 spins and 580 couplings per cell, supercells of some thousands of spins): 2.2 min on 2 vCPUs (AMD EPYC).", "Together these used 47 vCPU-minutes."]}}